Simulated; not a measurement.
{"formula": "Sr3GeO", "space_group": "Pnma", "property": "point defect", "of": {"defect": "O vacancy"}, "method": {"name": "HSE06 supercell at one k-point, with the atoms held where r²SCAN+rVV10 left them after a search in PBEsol, and corrected for its size", "program": "VASP 6.6.1, with our DFT code for the band gap and the permittivities, and pydefect 0.10.1 for the correction", "known_error": "Seven anion vacancies' levels were 0.5 eV from measured ones on average."}, "notes": ["Charges from +2 to 0 were calculated, in a supercell of 60 atoms whose images lie 10.1 Å apart. There, at one mean-value k-point, away from Γ, VASP relaxed six defect structures with PBEsol, and then, with r²SCAN+rVV10, the best at each charge that the defect held. A relaxation stops, often at its first step in the second functional, once it is predicted to gain under 4 meV more in the first or 8 meV in the second, and that gain is counted. One that runs out of steps may have up to 50 meV left. The size correction (after Kumagai and Oba) uses a static permittivity of 25 to 28 by axis."], "caution": "Some of these results are doubtful; see the notes after them.", "values": {"host_band_gap_eV": 0.73, "stable_charges": [1, 0], "further_charges_may_be_stable": true, "transition_levels": [{"charges": "+1/0", "above_valence_band_eV": 0.35, "below_conduction_band_eV": 0.38}]}, "structure": {"cell": {"a": 7.109, "b": 10.06, "c": 7.109}, "sites": [["Sr", "4c", 0.0073, 0.25, 0.0575], ["Sr", "8d", 0.2234, 0.0298, 0.7231], ["Ge", "4c", 0.4804, 0.25, -0.0045], ["O", "4a", 0, 0, 0]], "relaxed_in": "r²SCAN+rVV10", "starting_structure": "a measured one from the Crystallography Open Database"}, "ground_state": {"method": "r²SCAN+rVV10", "program": "our DFT code", "energy_above_hull_meV_per_atom": 0, "magnetic_order": "none"}, "notes_on_the_results": {"notes": ["VASP then ran HSE06 on two of the defect's structures and on the perfect cell, with the atoms held. Those are the states that were stable in r²SCAN or might become so, and the hybrid hasn't tested any other charge. The valence-band top is the perfect cell's highest level, moved by r²SCAN's step from its k-point to the true top, and the gap of 0.7 eV is HSE06's by our DFT code.", "As the Fermi level rises through the gap, the defect's charge goes from +1 to 0. (+1/0) lies 0.35 eV above the valence-band top and 0.38 eV below the conduction-band bottom. No negative state was found to be stable in the gap.", "Counting from the valence-band top, the study from r²SCAN+rVV10's energies, in the same gap, has (+1/0) at 0.41 eV.", "At a charge of +1, with one unpaired electron and 74% of the atoms' spin on six Sr, its 6 nearest Sr (at first 2.55 Å away) move about 0.1 Å outwards. At a charge of 0, its 6 nearest Sr (at first 2.55 Å away) move about 0.1 Å outwards.", "No run was made at a negative charge, since the search stops where PBEsol shows no level of the defect's own for more electrons, so such a state isn't ruled out.", "The remaining notes are on the crystal's structure and ground state.", "At its size, the gap in r²SCAN+rVV10 is typically 20 to 40% too narrow, by our tests, and can be under half the real one."]}, "run_times": {"this_property": ["Our DFT code, r²SCAN single point, 2 runs (20 atoms): 15 s (24 k-points) and 24 s (72 k-points) on 4 vCPUs (AMD EPYC).", "Our DFT code, r²SCAN single point with band energies (20 atoms, 54 k-points, bands at 74 k-points): 22 s on 16 vCPUs (AMD EPYC).", "Our DFT code, r²SCAN single point with band energies, 2 runs (20 atoms): 18 s (32 k-points, bands at 4 k-points) and 21 s (54 k-points, bands at 5 k-points) on 4 vCPUs (AMD EPYC).", "Our DFT code, HSE06 single point (20 atoms, 32 k-points): 92 s on 32 vCPUs (AMD EPYC).", "Our DFT code, r²SCAN DFPT Γ-point phonons, permittivity and Born charges with their ground state (20 atoms, 72 k-points): 42 min on 16 vCPUs (AMD EPYC).", "Our DFT code, r²SCAN DFPT permittivity and Born charges with their ground state (20 atoms, 294 k-points, further k-points of its own for the field's response): 8.3 min on 16 vCPUs (AMD EPYC).", "pydefect, finite-size charge corrections, 7 runs: 1 to 3 s each on 4 vCPUs, summing to 17 s.", "Its runs, timed or not, include those on the perfect crystal, and the semilocal search for the defect's structures."]}}